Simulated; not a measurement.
{"series": "added S (1/8 for each (1×1) cell), on bare (100) faces of the class: group IV", "what_changes": "the material, and with it the slab's cell and thickness", "about": "These values are gathered from the members' own records, and the series may have further members that aren't given here. A pair of members is compared in the methods that have both. The methods disagree on it if two put it in opposite orders, each by more than any stated margin, and it's otherwise too close to tell if one is within that margin. Signs are counted likewise. A percentage is null where the mean size is within the margin. Agreement between methods doesn't show that they're right.", "quantities": [{"quantity": "the mean energy of 1/2 S₂(g) → S(surface), in eV", "methods_and_checks": ["r²SCAN+rVV10, on the lowest structures that a search on learned potentials and DFT's relaxations found. A mean or a change counts from the starting surface. RPBE, rev-vdW-DF2 and HSE06 are single points on the r²SCAN+rVV10 structures and lattice, and of those only rev-vdW-DF2 has dispersion. The cell keeps the untreated lattice, so a modified layer can be strained. Energies have no zero-point, thermal or spin–orbit terms, and none is a barrier. Against measurements, r²SCAN+rVV10 overbound atoms on metals by a mean 12% of their bonds (28% for halogens), where RPBE erred by 5%, and its shifts of levels were off by 38%. Both missed our marks. No binding energy was checked on a semiconductor."], "members": [{"member": "bare Ge(100), with buckled dimers (p(2×2)), at 0.8 per nm²", "note": "The added atoms lie on the surface, and break none of its back bonds.", "r²SCAN+rVV10": -1.64, "RPBE": -1.09, "rev-vdW-DF2": -1.41, "HSE06": -1.49}, {"member": "bare Si(100), with buckled dimers (p(2×2)), at 0.8 per nm²", "note": "The added atoms lie on the surface, and break none of its back bonds.", "r²SCAN+rVV10": -2.55, "RPBE": -2.05, "rev-vdW-DF2": -2.35, "HSE06": -2.45}], "agreement": {"margin": 0.03, "all methods": {"on_each_member's_sign": {"agree": 2, "disagree": 0}, "on_each_pair's_order": {"agree": 1, "disagree": 0}}, "RPBE against r²SCAN+rVV10": {"on_each_member's_sign": {"agree": 2, "disagree": 0}, "on_each_pair's_order": {"agree": 1, "disagree": 0}, "mean_difference": 0.525, "mean_absolute_difference_as_percent_of_the_mean_size": 25.1, "mean_absolute_difference_in_changes_between_members_as_percent_of_their_mean_size": 5.5}, "rev-vdW-DF2 against r²SCAN+rVV10": {"on_each_member's_sign": {"agree": 2, "disagree": 0}, "on_each_pair's_order": {"agree": 1, "disagree": 0}, "mean_difference": 0.215, "mean_absolute_difference_as_percent_of_the_mean_size": 10.3, "mean_absolute_difference_in_changes_between_members_as_percent_of_their_mean_size": 3.3}, "HSE06 against r²SCAN+rVV10": {"on_each_member's_sign": {"agree": 2, "disagree": 0}, "on_each_pair's_order": {"agree": 1, "disagree": 0}, "mean_difference": 0.125, "mean_absolute_difference_as_percent_of_the_mean_size": 6.0, "mean_absolute_difference_in_changes_between_members_as_percent_of_their_mean_size": 5.5}}}, {"quantity": "the rise of the vacuum level over the slab's inside, in eV", "methods_and_checks": ["r²SCAN+rVV10, on the lowest structures that a search on learned potentials and DFT's relaxations found. A mean or a change counts from the starting surface. RPBE, rev-vdW-DF2 and HSE06 are single points on the r²SCAN+rVV10 structures and lattice, and of those only rev-vdW-DF2 has dispersion. The cell keeps the untreated lattice, so a modified layer can be strained. Energies have no zero-point, thermal or spin–orbit terms, and none is a barrier. Against measurements, r²SCAN+rVV10 overbound atoms on metals by a mean 12% of their bonds (28% for halogens), where RPBE erred by 5%, and its shifts of levels were off by 38%. Both missed our marks. No binding energy was checked on a semiconductor."], "members": [{"member": "bare Ge(100), with buckled dimers (p(2×2)), at 0.8 per nm²", "r²SCAN+rVV10": 0.22, "RPBE": 0.24, "rev-vdW-DF2": 0.24, "HSE06": 0.25}, {"member": "bare Si(100), with buckled dimers (p(2×2)), at 0.8 per nm²", "r²SCAN+rVV10": 0.05, "RPBE": 0.06, "rev-vdW-DF2": 0.07, "HSE06": 0.07}], "agreement": {"margin": 0.03, "all methods": {"on_each_member's_sign": {"agree": 2, "disagree": 0}, "on_each_pair's_order": {"agree": 1, "disagree": 0}}, "RPBE against r²SCAN+rVV10": {"on_each_member's_sign": {"agree": 2, "disagree": 0}, "on_each_pair's_order": {"agree": 1, "disagree": 0}, "mean_difference": 0.015, "mean_absolute_difference_as_percent_of_the_mean_size": 11.1, "mean_absolute_difference_in_changes_between_members_as_percent_of_their_mean_size": 5.9}, "rev-vdW-DF2 against r²SCAN+rVV10": {"on_each_member's_sign": {"agree": 2, "disagree": 0}, "on_each_pair's_order": {"agree": 1, "disagree": 0}, "mean_difference": 0.02, "mean_absolute_difference_as_percent_of_the_mean_size": 14.8, "mean_absolute_difference_in_changes_between_members_as_percent_of_their_mean_size": 0.0}, "HSE06 against r²SCAN+rVV10": {"on_each_member's_sign": {"agree": 2, "disagree": 0}, "on_each_pair's_order": {"agree": 1, "disagree": 0}, "mean_difference": 0.025, "mean_absolute_difference_as_percent_of_the_mean_size": 18.5, "mean_absolute_difference_in_changes_between_members_as_percent_of_their_mean_size": 5.9}}}]}